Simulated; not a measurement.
{"formula": "CsLi2AcBi2", "space_group": "P-3m1", "property": "relaxed structure and formation energy", "method": {"name": "r²SCAN+rVV10", "program": "our DFT code", "known_error": "On compounds with a large volume per atom in our tests, it missed measured formation enthalpies by 0.06 eV per atom and volumes by 1.7% on average."}, "notes": ["A learned potential took the relaxation's first steps, and DFT finished it. No distortion of lower symmetry was looked for, except any that an order of spins or orbitals brings, so the crystal may be unstable against one.", "The values with spin–orbit coupling rest on a further run, with no atom moved. All the others leave it out. In our tests on six compounds, our DFT code and VASP differed by 0.01 eV per atom on average in the coupling's effect on the formation energy.", "The hull is built from a list of measured and predicted phases of these elements, in the same method. Most of those were relaxed by a learned potential and then loosely by DFT, which in a few left the potential's cell as it was.", "Without spin–orbit coupling, which lowers free atoms of Tl, Pb, Bi and Po, the cohesive energy is too high.", "The formation energy is relative to bcc Cs, bcc Li, fcc Ac and rhombohedral Bi.", "Our list of phases has no other structure of this formula, so none was compared.", "Actinium has no stable isotope, so this crystal is radioactive.", "Its two gaps alone don't show whether spin–orbit coupling has inverted the bands.", "Without spin–orbit coupling, the gap in r²SCAN+rVV10 of a compound of Pb, Bi or Po can be far wider than the real one, as it is in PbTe and Bi₂Te₃.", "With spin–orbit coupling a gap in r²SCAN+rVV10 is usually too narrow, unless the bands are inverted, so it needn't be nearer the real one than the gap without."], "structure": {"cell": {"a": 4.924, "c": 9.961}, "sites": [["Cs", "1a", 0, 0, 0], ["Li", "2d", "1/3", "2/3", 0.2743], ["Ac", "1b", 0, 0, 0.5], ["Bi", "2d", "1/3", "2/3", 0.7039]], "relaxed_in": "r²SCAN+rVV10", "before_relaxation": {"source": "a calculated one from the Alexandria database", "space_group": "P-3m1", "cell": {"a": 4.983, "c": 10.077}, "sites": [["Cs", "1a", 0, 0, 0], ["Li", "2d", "1/3", "2/3", 0.2846], ["Ac", "1b", 0, 0, 0.5], ["Bi", "2d", "1/3", "2/3", 0.7003]]}}, "values": {"formation_energy_eV_per_atom": -0.852, "energy_above_hull_meV_per_atom": 0, "cohesive_energy_eV_per_atom": 3.01, "band_gap_eV": 0.97, "gap_is_direct": false, "least_direct_gap_eV": 1.08, "density_g_per_cm3": 6.29, "volume_Å3_per_atom": 34.86, "magnetic_order": "none", "formation_energy_with_spin_orbit_eV_per_atom": -0.838, "band_gap_with_spin_orbit_eV": 0.44, "least_direct_gap_with_spin_orbit_eV": 0.52, "dimensions_of_bonding": 3, "is_polar": false, "nearest_neighbours_Å": {"Li–Bi": 2.85, "Ac–Bi": 3.49, "Cs–Li": 3.94}, "neighbours": {"Cs": "6 Li at 3.94 Å and 6 Bi at 4.10 Å", "Li": "3 Bi at 2.85 Å, 3 Ac at 3.62 Å and 3 Cs at 3.94 Å", "Ac": "6 Bi at 3.49 Å and 6 Li at 3.62 Å", "Bi": "3 Li at 2.85 Å, 3 Ac at 3.49 Å and 3 Cs at 4.10 Å"}, "lowest_mixture_of_other_formulas": [{"formula": "CsLi2Bi", "space_group": "Pmmn", "share_of_atoms": 0.667, "formation_energy_eV_per_atom": -0.619, "structure_is_from": "OQMD"}, {"formula": "AcBi", "space_group": "Fm-3m", "share_of_atoms": 0.333, "formation_energy_eV_per_atom": -1.29, "structure_is_by_analogy": true}], "energy_above_that_mixture_meV_per_atom": -10}, "notes_on_the_results": {"notes": ["No moments survive from a start with parallel spins.", "The band gap is indirect, from Γ to M. The least direct gap lies at Γ."]}, "run_times": {"relaxation_and_ground_state": ["The learned potential PET-MAD, first guess at the structure, which DFT may not use (6 atoms): 10 s on 4 vCPUs (AMD EPYC).", "Our DFT code, r²SCAN+rVV10 single point, 3 runs (6 atoms): from 16 s (75 k-points) to 56 s (75 k-points, spin-polarised) on 4 vCPUs (Intel Xeon), summing to 93 s.", "Our DFT code, r²SCAN+rVV10 relaxation (6 atoms, 75 k-points, 9 steps): 2.8 min on 4 vCPUs (Intel Xeon).", "Our DFT code, r²SCAN+rVV10 single point with band energies, 2 runs (6 atoms, 196 k-points): 29 s (bands at 8 k-points) and 53 s (bands at 70 k-points) on 4 vCPUs (Intel Xeon).", "Our DFT code, r²SCAN+rVV10+SOC single point with band energies, 2 runs (6 atoms, 75 k-points): 23 s (bands at 8 k-points) and 1.8 min (with a search for the band edges over many further k-points) on 16 vCPUs (Intel Xeon).", "Together these used 58 vCPU-minutes."]}}